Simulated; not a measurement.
{"film": "amorphous In–Zn oxide (In:Zn = 2:1)", "defect": "an oxygen vacancy", "method": "Plane-wave PAW DFT in VASP 6.6.1, with the potentials In_d, Ga_d_GW, Zn, O and H, at 450 eV, in a periodic amorphous cell of about 72 metal atoms, made self-consistent at the one k-point (¼, ¼, ¼). Each run begins with a rough one in PBEsol, which in a charged cell gives a BRMIX warning, as it starts from neutral atoms. Every run is a single point at a structure that r²SCAN relaxed in our DFT code, in a cell that a learned potential had quenched. A defect's structure is a minimum from a search about one site. It needn't be the lowest there, nor its charge the stable one. The cell has one defect for about 100 O, and a uniform background cancels any charge. Its O are matched to the perfect film's by the least movement, which also names any vacant site, and a distance from the defect is from the nearest of that site and its H. r²SCAN and LAK are meta-GGAs, and HSE06 is a screened hybrid. A shift is a core electron's binding energy, as XPS sees it, less its element's mean in the perfect cell. An initial-state shift has no hole, and is that of the depth of r²SCAN's 1s level, for the metals too. A shift with the hole comes from the cost in total energy of taking an electron from one atom's O 1s, In 3d, Ga 2p or Zn 2p shell and out of the cell, while the valence electrons relax, without spin, and the atoms and the other core electrons are held. That cost less the 1s level's depth is set against its mean over eight O, or two atoms of that metal, drawn at random from the perfect cell, and the difference is added to the initial-state shift. A defect's cell is aligned with the perfect one on the levels of the half of the atoms that lie furthest from the defect. The atoms described are any hydroxyl's O, the nearest metal to any H on metal and, where electrons are trapped, the nearby metal or pair of metals whose spheres gain most s electrons in r²SCAN. Beside an H, those must also match the metals that hold the electrons in our DFT code. If that leaves no O or no metal, the most changed one is added, which is that within 4 Å whose 1s level the defect moves most, up or down. In, Ga and Zn count as bonded to O within 2.65, 2.35 and 2.5 Å, and to H within 2.45, 2.2 and 2.25, and H to O within 1.3.", "film's_making": "The film is modelled by 8 cubic, periodic and stoichiometric cells of 168 atoms, with no surface and no hydrogen of their own. A learned potential cooled each from a melt, at 30 K/ps from 1,900 to 700 K, at no pressure. Most compositions were cooled more slowly, but those like this one then tend to crystallise. r²SCAN relaxed the cells to zero pressure, though a cube keeps a shear stress of about 1 GPa, and aged them: it put a vacancy (neutral, and +2) or a proton at each O, or a hydride beside each metal atom, relaxed, undid that and relaxed again, and kept any form that was over 0.04 eV lower with no O–O or metal–metal bond. A wider search can still find lower ones. A sputtered or ALD film isn't made so, and its structure may differ.", "known_errors": "An initial-state shift can have the wrong sign beside a defect: in our first 450 or so defects, r²SCAN's hole added 0.4 to 1.0 eV at a hydroxyl, and took 0.3 to 1.0 eV from a metal with trapped electrons, 0.2 ± 0.1 from a hydride's metal and 0.1 ± 0.2 from an O beside a vacancy. Beside a charged defect that was alone, with no free carriers, the shifts would be roughly 0.2 eV higher for each positive charge and lower for each negative one, which can be 100% of them, and that isn't added. The few drawn atoms leave the zero of the shifts with a hole unsure by about 0.04 eV, or 8% of a shift of 0.5 eV. In five defects' cells, a cutoff of 600 eV or four k-points moved r²SCAN's shifts by at most 0.01 eV, or 2% of their mean size. Between gases, such shifts were within about 5% of those of PySCF with all electrons, though each metal had only two or three gases. No larger cell was tried, and no second code has repeated a film.", "lab_check": "Against hydroxyls' measured O 1s shifts in eight crystalline hydroxides and oxyhydroxides, r²SCAN's were 14% (0.16 eV) off on average, mostly too small, which passes our bar of 25%. LAK's and HSE06's were 12% off. In amorphous InGaZnO₄, ZnGa₂O₄ and ZnAl₂O₄, seven separations of O 1s from a metal's line, less the same in that metal's own oxide, were 92% (0.23 eV) off in r²SCAN, which misses that bar, though the sources themselves scatter by 0.1 to 0.3 eV. The shifts of metal–metal bonds in GaSe and InSe had the right sign and were 33% too small, but are too few for a test. No shift at a vacancy or a hydride was checked.", "series": "XPS shifts: oxygen vacancies in amorphous In–Zn oxide (In:Zn = 2:1)", "cell": {"name": "cell 1, site 95", "atoms_with_no_defect": "In48 Zn24 O96", "side_Å": 13.05, "film's_density_g/cm³": 6.48}, "charge": "+2", "metals_about_the_vacant_site_in_the_perfect_film": "In3", "atoms_within_4_Å_of_the_defect_or_described_below,_by_their_numbers_in_this_cell,_xyz_in_Å": "the vacant site: 0.00 0.00 0.00; O 79: -1.72 -0.95 0.01; In 41: 2.15 -0.23 0.15; In 25: -1.87 1.10 -0.29; O 99: 1.65 0.35 -1.76; O 77: 1.37 -2.24 0.03; In 18: -0.64 -2.66 -0.30; O 145: 1.71 0.42 2.13; O 106: -1.64 0.11 2.57; O 146: 1.13 2.89 0.33; O 163: -1.81 1.09 -2.38; In 3: 0.08 -0.89 3.13; O 91: -0.58 -2.77 1.91; In 38: 2.29 2.38 -1.35; O 73: -0.97 -2.46 -2.42; O 147: -1.77 3.18 -0.26; In 24: -3.06 -1.18 1.68; O 97: -3.72 0.67 0.60; In 31: 1.35 2.61 2.47; O 131: 3.69 1.28 -0.07; In 6: -1.81 -0.83 -3.38", "about_this_form": ["The film doesn't go back once this defect is undone, so its changes include a lasting rearrangement."], "atoms": [{"line": "O 1s of atom 145", "is": "the most changed O within 4 Å", "neighbours_(and_how_many_O_each_metal_has)": "In at 2.13 Å (5 O), In at 2.22 Å (5 O), In at 2.25 Å (5 O), In at 2.31 Å (6 O)", "from_the_defect_Å": 2.76, "in_the_perfect_film": "In at 2.18 Å (6 O), In at 2.18 Å (5 O), In at 2.19 Å (6 O), In at 2.30 Å (6 O)", "moved_from_there_Å": 0.16, "initial-state_shift_in_r²SCAN_eV": 1.27, "of_which_the_change_from_the_perfect_film_eV": 0.53, "shift_with_the_hole_eV": {"r²SCAN": 1.03, "LAK": 1.08, "HSE06": 1.12}}, {"line": "In 3d of atom 18", "is": "the most changed metal within 4 Å", "neighbours": "O at 2.05, 2.08, 2.16, 2.19 and 2.21 Å; nearest metal In at 3.04 Å", "from_the_defect_Å": 2.76, "in_the_perfect_film": "O at 2.04, 2.09, 2.13, 2.16 and 2.18 Å; nearest metal In at 3.12 Å", "moved_from_there_Å": 0.63, "initial-state_shift_in_r²SCAN_eV": 0.43, "of_which_the_change_from_the_perfect_film_eV": 0.57, "shift_with_the_hole_eV": {"r²SCAN": 0.35, "LAK": 0.33, "HSE06": 0.42}}], "other_atoms_within_4_Å": {"columns": "the atom (and its neighbours), its distance from the defect in Å, its initial-state shift in r²SCAN, and the change in that from the perfect film, in eV", "rows": ["O 79 (In3) 1.96 0.05 0.47", "In 41 (5 O, was 6 O) 2.17 0.73 0.35", "In 25 (4 O) 2.19 0.73 0.48", "O 99 (In3, was In4) 2.43 0.01 -0.26", "O 77 (In4) 2.63 0.95 0.26", "O 106 (In3) 3.06 -0.14 0.02", "O 146 (In2Zn) 3.12 0.14 -0.02", "O 163 (In3Zn) 3.18 0.44 0.48", "In 3 (6 O) 3.25 0.12 0.01", "O 91 (In4) 3.42 0.16 0.10", "In 38 (5 O, was 4 O) 3.57 0.05 -0.36", "O 73 (In3Zn, was In3) 3.58 0.09 0.48", "O 147 (In3Zn) 3.64 0.55 0.31", "In 24 (6 O) 3.69 0.06 0.24", "O 97 (In4) 3.82 0.01 -0.12", "In 31 (5 O) 3.84 0.30 0.28", "O 131 (In4) 3.91 0.30 -0.19", "In 6 (6 O) 3.92 0.00 0.31"]}, "initial-state_shifts_in_r²SCAN_of_the_cell's_95_O": {"mean_change_from_the_perfect_film_of_the_12_within_4_Å_eV": 0.17, "greatest_eV": {"here": 1.27, "at_the_same_sites_in_the_perfect_film": 0.78}, "number_over_+0.8_eV": {"here": 3, "at_the_same_sites_in_the_perfect_film": 0}}, "rough_addition_to_the_shifts_beside_the_defect_if_it_were_alone,_with_no_background_or_free_carriers,_as_a_point_charge_in_the_film's_calculated_static_permittivity_eV": 0.36, "mean_seconds_for_one_hole_on_16_vCPUs,_with_the_last_two_starting_from_r²SCAN's_orbitals": {"the start in PBEsol": 193, "r²SCAN": 344, "LAK": 390, "HSE06": 1832}, "run_times": ["r²SCAN ground state, with core levels and field gradients, in VASP, 2 runs (167 to 168 atoms): 677 to 822 s each on 16 vCPUs (AMD EPYC, Intel Xeon).", "single points with a core hole in r²SCAN, then LAK, then HSE06, in VASP, 2 runs (167 atoms): 2,561 to 2,959 s each on 16 vCPUs (Intel Xeon).", "LAK ground state, with core levels and field gradients, in VASP (167 atoms): 1,316 s on 16 vCPUs (Intel Xeon).", "HSE06 ground state, with core levels and field gradients, in VASP (167 atoms): 3,871 s on 16 vCPUs (AMD EPYC)."]}